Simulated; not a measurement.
{"reaction": "[GaMe2(SMe)]2 → 2 GaMe2(SMe)", "what": "Splitting the dimer of (methanethiolato)dimethylgallium, in the gas", "ligands": {"Me": "methyl", "SMe": "methanethiolato"}, "about": "Each species is calculated as one uncharged molecule in vacuum, in its lowest form found, whatever its form in a real solid, liquid or vapour. Molecules are chosen to fill series, and some have never been made.", "series": ["Splitting the dimer of MMe2(SMe), in the gas", "Splitting the dimer of Ga(SMe)Z2, in the gas", "Splitting the dimer of GaMe2Z, in the gas"], "method": {"program": "The DFT code, in Gaussian basis sets, with all electrons and scalar relativity (X2C).", "structures": "Shapes, conformers and spins were searched with the learned potential OrbMol-v2. The lowest few of each spin were then relaxed in PBE0-D3(BJ), which also gave the harmonic vibrations. That used x2c-TZVPPall on C and H, and the energies' basis on other atoms.", "energies": "Single points on those structures, each with a search for lower electronic states, in x2c-TZVPPall (quadruple zeta from K on) with added diffuse functions, and with no counterpoise correction. Open shells are unrestricted, and so is a singlet where that lowers it. Each species has the spin that is lowest in ωB97M-V, which is the main method. ωB97M(2) is a double hybrid.", "CCSD(T)": "On restricted Hartree–Fock orbitals, in x2c-TZVPPall, plus MP2's change on going to x2c-QZVPPall with added diffuse functions. Hf to Hg instead have cc-pwCVTZ-PP and cc-pwCVQZ-PP, with core potentials. The valence is correlated, with any shells just under it, and the rest is frozen. It isn't extrapolated to a complete basis.", "thermal_terms": "An ideal gas at 1 bar, of rigid rotors with PBE0-D3(BJ)'s unscaled harmonic vibrations. The entropy of modes under about 100 cm⁻¹ is damped by Grimme's formula. Only one conformer counts, so entropies and free energies of floppy molecules are rough. All the methods share these terms, and the spin–orbit shift.", "charges_and_bond_orders": "Intrinsic charges and spin populations come from the DFT code's own form of intrinsic atomic orbitals, and bond orders are Wiberg–Mayer indices in similar orbitals.", "spin_orbit_coupling": "Only degenerate radicals' first-order lowering is counted, from their PBE0 orbitals, or for a free atom from the DFT code's built-in PBE atom."}, "check_against_measurements": "This reaction counts as unchecked, as the check had too few cases like it. On 20 measured enthalpies of splitting dimers (halides of Li, Na, K, Al, Ga, In, Sn and Fe, and Al2Me6), ωB97M-V is off by a mean of 5 kJ/mol (3.1%), and passes the marks that were set beforehand.", "check_of_the_search": "Of 139 random reactions that were searched again, with 2.5 times the effort and other random starts, 0 of 263 species and 2 of 32 saddles came out over 4 kJ/mol lower. The largest fall in a barrier was 41 kJ/mol (13%). The reaction enthalpies moved by a mean of 0.1 kJ/mol (0.04%). That leaves out 1 whose repeat hadn't ended.", "products_less_reactants": {"enthalpy_at_298_K_kJ_per_mol": {"ωB97M-V": 137.3, "PBE0-D3(BJ)": 145.2, "r²SCAN-D4": 140.9, "ωB97M(2)": 140.9, "CCSD(T)": 141.8}, "agreement": "The 5 values agree on its sign. They span 8 kJ/mol, or 6% of ωB97M-V's.", "its_parts_kJ_per_mol": {"ωB97M-V electronic energy": 143.3, "spin–orbit shift": 0.0, "PBE0-D3(BJ) zero-point energy": -6.6, "heating to 298 K": 0.5}, "PBE0-D3(BJ)_entropy_at_298_K_J_per_mol_K": 209, "ωB97M-V_Gibbs_energy_at_1_bar_kJ_per_mol": {"298 K": 75, "500 K": 34, "700 K": -6}, "D3(BJ)_dispersion's_part_of_PBE0's_value_kJ_per_mol": 32.7}, "ceilings_on_the_rate": {"method": "A rough ceiling, as no path was searched: the equilibrium constant, times the rate at which the two products would rejoin if every collision of hard spheres 5 Å across did so, and at most kT/h. A barrier to rejoining, a change of spin or the need to line up makes the real rate lower, perhaps by powers of ten. It's the forward rate alone, in the high-pressure limit, so a small molecule at a reactor's pressure can be far slower, and a surface far faster. The rates aren't checked against measurements, and an error of 10 kJ/mol changes one 8-fold at 300 °C. The methods share their entropies, whose error can be tenfold too, and isn't in the spread.", "200 °C": {"log10_of_the_rate_per_s": {"ωB97M-V": 5.0, "PBE0-D3(BJ)": 4.1, "r²SCAN-D4": 4.6, "ωB97M(2)": 4.6, "CCSD(T)": 4.5}, "spread_across_methods_in_powers_of_ten": 0.9, "in_ωB97M-V": {"set_by": "the products' parting", "ΔH_kJ_per_mol": 135, "log10_of_the_prefactor_of_exp(−ΔH/RT)_per_s": 19.9}}, "300 °C": {"log10_of_the_rate_per_s": {"ωB97M-V": 7.5, "PBE0-D3(BJ)": 6.8, "r²SCAN-D4": 7.2, "ωB97M(2)": 7.2, "CCSD(T)": 7.1}, "spread_across_methods_in_powers_of_ten": 0.7, "in_ωB97M-V": {"set_by": "the products' parting", "ΔH_kJ_per_mol": 133, "log10_of_the_prefactor_of_exp(−ΔH/RT)_per_s": 19.7}}, "400 °C": {"log10_of_the_rate_per_s": {"ωB97M-V": 9.3, "PBE0-D3(BJ)": 8.7, "r²SCAN-D4": 9.0, "ωB97M(2)": 9.0, "CCSD(T)": 8.9}, "spread_across_methods_in_powers_of_ten": 0.6, "in_ωB97M-V": {"set_by": "the products' parting", "ΔH_kJ_per_mol": 131, "log10_of_the_prefactor_of_exp(−ΔH/RT)_per_s": 19.5}}}, "species": [{"species": "[GaMe2(SMe)]2", "name": "(methanethiolato)dimethylgallium dimer", "formula": "C6H18Ga2S2", "spin": "singlet", "starts_relaxed": {"by the learned potential": 64, "by DFT, until clearly higher": 3}, "in_PBE0-D3(BJ)": {"bonds_to_the_centre": [{"ligand": "Me", "count": 4, "distances_Å": {"Ga–C": 1.962}, "bond_order": 0.88, "relaxed_force_constant_N_per_m": 228, "ligand's_intrinsic_charge_e": -0.3}, {"ligand": "SMe", "count": 2, "binds": "bridging", "distances_Å": {"Ga–S": [2.401, 2.402]}, "sum_of_those_bonds'_orders": 1.25, "ligand's_intrinsic_charge_e": -0.09}], "angles_degrees": {"C–Ga–C": [128], "C–Ga–S": [106, 109], "S–Ga–S": [94]}, "distance_between_the_centres_Å": 3.223, "bond_order_between_the_centres": 0.06, "centre's_charge_e": {"intrinsic": 0.67, "Bader": 1.32}, "dipole_moment_D": 2.61, "highest_filled_level_eV": -7.02, "orbital_gap_eV": 6.48, "zero_point_energy_kJ_per_mol": 587.2, "entropy_at_298_K_J_per_mol_K": 603, "strongest_harmonic_infrared_bands_[cm⁻¹,km/mol]": [[278, 120], [597, 52], [755, 98], [767, 148], [3051, 49]], "atoms_Å": "Ga 0.000 0.000 0.000; C 1.956 0.146 -0.001; H 2.454 -0.814 0.141; H 2.296 0.568 -0.949; H 2.278 0.816 0.800; C -1.307 1.450 -0.155; H -1.272 2.089 0.729; H -2.321 1.061 -0.254; H -1.092 2.063 -1.032; C 0.790 -2.259 2.316; S -0.693 -1.304 1.895; H 1.520 -1.591 2.769; H 1.230 -2.729 1.440; H 0.514 -3.030 3.032; Ga -1.795 -2.665 0.252; C -1.187 -4.521 0.435; H -0.101 -4.616 0.410; H -1.541 -4.934 1.382; H -1.600 -5.128 -0.373; C -3.640 -2.012 0.180; H -4.128 -2.353 -0.735; H -3.678 -0.923 0.201; H -4.207 -2.388 1.034; C 0.812 -2.672 -1.821; S -0.671 -1.648 -1.611; H 0.518 -3.634 -2.237; H 1.327 -2.833 -0.877; H 1.484 -2.170 -2.513"}}, {"species": "GaMe2(SMe)", "name": "(methanethiolato)dimethylgallium", "formula": "C3H9GaS", "spin": "singlet", "starts_relaxed": {"by the learned potential": 24, "by DFT, until clearly higher": 1}, "in_PBE0-D3(BJ)": {"bonds_to_the_centre": [{"ligand": "Me", "count": 2, "distances_Å": {"Ga–C": 1.952}, "bond_order": 0.9, "relaxed_force_constant_N_per_m": 237, "ligand's_intrinsic_charge_e": -0.28}, {"ligand": "SMe", "count": 1, "distances_Å": {"Ga–S": 2.198}, "bond_order": 1.1, "relaxed_force_constant_N_per_m": 203, "ligand's_intrinsic_charge_e": -0.21}], "angles_degrees": {"C–Ga–C": [127], "C–Ga–S": [116, 117]}, "centre's_charge_e": {"intrinsic": 0.78, "Bader": 1.28}, "dipole_moment_D": 1.86, "highest_filled_level_eV": -6.73, "orbital_gap_eV": 6.18, "zero_point_energy_kJ_per_mol": 290.3, "entropy_at_298_K_J_per_mol_K": 406, "strongest_harmonic_infrared_bands_[cm⁻¹,km/mol]": [[389, 36], [601, 38], [730, 28], [779, 78], [3066, 26]], "atoms_Å": "Ga 0.000 0.000 0.000; C -1.527 0.465 1.123; H -1.273 1.303 1.775; H -2.370 0.777 0.503; H -1.840 -0.376 1.741; C 0.939 1.161 -1.262; H 0.498 2.157 -1.295; H 1.990 1.255 -0.977; H 0.911 0.733 -2.266; C 2.119 -2.108 -0.988; S 0.732 -2.064 0.187; H 2.545 -3.109 -0.947; H 2.891 -1.390 -0.716; H 1.783 -1.912 -2.004"}}], "notes_on_the_results": {"remarks": ["The dimer is bridged by 2 SMe."]}, "run_times": ["search over shapes, conformers and spins, with the learned potential OrbMol-v2, 2 runs (14 to 28 atoms): 53 to 387 s each on 4 vCPUs (AMD EPYC).", "PBE0-D3(BJ) relaxations and vibrations, in the DFT code (28 atoms): 542 s on 16 vCPUs (AMD EPYC).", "single points in four functionals, with PBE0's charges and bond orders, in the DFT code (28 atoms): 220 s on 16 vCPUs (AMD EPYC).", "PBE0-D3(BJ) relaxations and vibrations, in the DFT code (14 atoms): 153 s on 4 vCPUs (AMD EPYC).", "single points in four functionals, with PBE0's charges and bond orders, in the DFT code (14 atoms): 107 s on 4 vCPUs (AMD EPYC).", "CCSD(T) in a triple-zeta basis, and MP2 in a quadruple-zeta one, in the DFT code (28 atoms): 54 s on one H200.", "CCSD(T) in a triple-zeta basis, and MP2 in a quadruple-zeta one, in the DFT code (14 atoms): 71 s on 16 vCPUs (AMD EPYC)."]}